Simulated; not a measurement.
{"formula": "Na3Sc3USe8", "space_group": "R-3m", "property": "band gap", "method": {"name": "HSE06, without phonons or spin–orbit coupling", "program": "dft", "known_error": "We have no test on such magnets, and in our tests on four magnetic dioxides of actinides HSE06 missed the measured gap by 0.3 eV on average."}, "notes": ["Whether the gap is direct is judged in the zone of the magnetic cell, which is twice as large as the crystal's primitive cell and folds its bands.", "Spin–orbit coupling, which is left out, splits a partly filled f shell, and may change this gap markedly.", "The remaining notes are on the crystal's structure and ground state.", "A partly filled 5f shell has several states in r²SCAN, and a calculation can end in one that is up to 0.1 eV per atom above the lowest, with another gap and another ranking of the magnetic orders.", "The ground state's moments on uranium are the spins alone, without the orbital moments that spin–orbit coupling brings. The real moments on uranium, and their order, may be quite different, or they may vanish.", "r²SCAN puts the filled 5f levels of uranium too high and the empty ones too low, so the real gap may be much wider than r²SCAN's.", "r²SCAN+rVV10 can choose the wrong magnetic order, or give one to a crystal that really has none."], "caution": "The crystal's structure or ground state is in some doubt; see the notes after the results.", "structure": {"cell": {"a": 7.904, "c": 20.475}, "sites": [["Na", "9d", 0.5, 0, 0.5], ["Sc", "9e", 0.5, 0, 0], ["U", "3a", 0, 0, 0], ["Se", "6c", 0, 0, 0.2596], ["Se", "18h", 0.1601, 0.8399, 0.5914]], "relaxed_in": "r²SCAN+rVV10", "starting_structure": "a calculated one from the Alexandria database"}, "values": {"band_gap_eV": 2.12, "gap_type": "direct", "least_direct_gap_eV": 2.12, "band_gap_with_spin_orbit_eV": null}, "ground_state": {"method": "r²SCAN+rVV10", "program": "dft", "energy_above_hull_meV_per_atom": 22, "band_gap_eV": 0.79, "band_gap_with_spin_orbit_eV": 0.69, "magnetic_order": "antiferromagnetic"}, "notes_on_the_results": {"notes": ["HSE06 with spin–orbit coupling isn't set up here for magnets. The change that the coupling makes in r²SCAN+rVV10 would leave a gap of 2.02 eV, but what it does to this partly filled shell there needn't hold in HSE06.", "The remaining notes are on the crystal's structure and ground state.", "A distortion to a lower symmetry strains the crystal by up to 0.3%, which is averaged out in the structure that is given."]}, "run_times": {"this_property": ["HSE06 single point with band energies, 2 runs (30 atoms, 12 k-points, bands at 6 k-points, spin-polarised): 59 to 75 min each on 32 vCPUs (Intel Xeon).", "PBEsol+U single point, 2 runs (30 atoms, 4 k-points, spin-polarised): 55 s to 22 min each on 4 vCPUs (Intel Xeon).", "PBEsol+U search for the lowest filling of the orbitals (30 atoms, 4 k-points, spin-polarised, light settings): 5.4 min on 16 vCPUs (Intel Xeon).", "Together these used 74 vCPU-hours."]}}